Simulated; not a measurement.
{"material": "Al0.75Sc0.25N with Zn on 18.8% of the cation sites and compensating vacancies on 6.25% of the N sites, stress-free", "wanted": "its permittivity, stiffness and piezoelectric constants", "series": ["Wurtzites with 9 Zn on cation sites and 3 anion vacancies, in a cell of 48 formula units, stress-free: the host changes", "Al0.75Sc0.25N with 9 X on cation sites and 3 anion vacancies, in a cell of 48 formula units, stress-free: the element X changes", "Al0.75Sc0.25N with 3n Zn on cation sites and n anion vacancies, in a cell of 48 formula units, stress-free: the number n changes"], "method": "Plane-wave PAW DFT in our DFT code, at 0 K, in a neutral periodic cell of 48 formula units, Al27Sc12Zn9N45, with a smooth cutoff centred at 570 eV (510 in HSE06). Structures were searched with the learned potential PET-MAD, and relaxed on the forces of r²SCAN+rVV10. The cations are in one fixed quasi-random arrangement. Vacancies and guest anions are on the lowest sites that a search of the stress-free phase found. The cell's a and c are relaxed, and it keeps its hexagonal shape. Values in r²SCAN, PBEsol, LDA and HSE06 are each relaxed again in that functional, on its own lattice. Gaps are between the last filled and the first empty level on four k-points that include Γ, after a search for lower electronic states. Optical permittivities and Born charges are by perturbation theory, on k-points that our DFT code refines. The ions' harmonic response, the stiffness and the Berry phases are by finite differences on the k-point (¼, ¼, ¼), and in HSE06 on those four points.", "definitions": "Permittivities are relative and at fixed strain, stiffnesses are at fixed field, and piezoelectric constants are the proper ones. All are those of one domain, with no part from moving walls, hopping defects or a change of phase. Axis 3 is c, from a cation to the anion that it bonds along c, and the tensors are averaged about it. d33f = e33/C33 and e31f = e31 − e33·C13/C33 are a clamped film's, kt² = e33²/(e33² + ε₀·ε33·C33), and the sound speed is the longitudinal one at open circuit. The effective polar frequency is that at which one vibration with all the Born charges' strength would give the ions' part of the permittivity. The shifts are means along axis 3, for a field or a strain along it, and linearity is tested only there. Coordinations are Hoppe's effective ones.", "known_errors": ["Mean errors of r²SCAN+rVV10 against measurements at room temperature, with marks that were set beforehand: undoped wurtzites' stiffness, 5% on 15 values (mark 10%); undoped wurtzites' piezoelectric constants, 17% on 6 values (mark 20%); undoped wurtzites' static permittivity, 8% on 5 values (mark 15%); AlScN's stiffness, 5% on 14 values (mark 10%) and 8% on 6 changes with doping (mark 50%); AlScN's piezoelectric constants e, 10% on 11 values (mark 20%) and 22% on 2 changes with doping (mark 50%); AlScN's piezoelectric constants d, 13% on 7 values (mark 30%); d33 in wurtzite alloys other than AlScN, 57% on 4 values (mark 30%), which misses; their gain in d33, 37% on 6 changes with doping (mark 50%); AlN alloys' coupling, 36% on 7 values (mark 30%) and 65% on 2 changes with doping (mark 50%), which misses; AlN alloys' sound speed, 6% on 5 values (mark 7%) and 20% on 3 changes with doping (mark 50%); AlN alloys' static permittivity, 19% on 8 values (mark 20%); wurtzites' optical permittivity, 12% on 11 values (mark 10%) and 37% on 5 changes with doping (mark 50%), which misses.", "For AlN and its alloys alone, the sizes were off by these amounts: static permittivity −35 to +15% (9 values); constants e −13 to +24% (14 values); constants d −22 to +28% (9 values); coupling −4 to +94% (7 values); stiffness −16 to +14% (19 values); optical permittivity −6 to −3% (3 values).", "Most alloys' measured values are films' or resonators', and laboratories differ by up to about half, so that error may not all be the method's. Strained films, GaN's piezoelectric constants and hosts other than AlN, GaN and ZnO weren't checked against measurements.", "Against denser k-meshes, in three alloys, the semilocal permittivities, stiffnesses and e33 moved by 0.2% at most, and the shears' e by under 2%.", "In 8 polar cells VASP, along our DFT code's patterns of shifts, differed on average by 12.6% in the ions' part of ε33, 1.2% in e33 and 0.3% in C33.", "In 12 nitride alloys, the standard deviation between two or three quasi-random arrangements was 0 to 8% in e33, 1 to 12% in d33f and 0 to 5% in ε33."], "phases": {"wurtzite": {"static_permittivity_33": {"r²SCAN+rVV10": 13.3, "r²SCAN": 13.23, "PBEsol": 14.19, "LDA": 13.94, "HSE06": 12.64}, "static_permittivity_11": {"r²SCAN+rVV10": 9.25, "r²SCAN": 9.26, "PBEsol": 9.81, "LDA": 9.61, "HSE06": 8.97}, "optical_permittivity_33": {"r²SCAN+rVV10": 5.43, "r²SCAN": 5.37, "PBEsol": 5.96, "LDA": 5.89, "HSE06": 5.0}, "optical_permittivity_11": {"r²SCAN+rVV10": 5.09, "r²SCAN": 5.04, "PBEsol": 5.53, "LDA": 5.48, "HSE06": 4.74}, "e33_C_per_m2": {"r²SCAN+rVV10": 2.19, "r²SCAN": 2.08, "PBEsol": 2.27, "LDA": 2.4, "HSE06": 2.09}, "e31_C_per_m2": {"r²SCAN+rVV10": -0.53, "r²SCAN": -0.51, "PBEsol": -0.52, "LDA": -0.54, "HSE06": -0.5}, "e15_C_per_m2": {"r²SCAN+rVV10": -0.21, "r²SCAN": -0.2, "PBEsol": -0.21, "LDA": -0.23, "HSE06": -0.2}, "d33_pm_per_V": {"r²SCAN+rVV10": 20.5, "r²SCAN": 18.5, "PBEsol": 24.5, "LDA": 26.3, "HSE06": 18.8}, "d31_pm_per_V": {"r²SCAN+rVV10": -7.2, "r²SCAN": -6.6, "PBEsol": -8.5, "LDA": -9.1, "HSE06": -6.6}, "d15_pm_per_V": {"r²SCAN+rVV10": -2.7, "r²SCAN": -2.5, "PBEsol": -2.9, "LDA": -2.9, "HSE06": -2.5}, "d33f_pm_per_V": {"r²SCAN+rVV10": 11.87, "r²SCAN": 10.98, "PBEsol": 13.59, "LDA": 14.14, "HSE06": 11.13}, "e31f_C_per_m2": {"r²SCAN+rVV10": -1.84, "r²SCAN": -1.7, "PBEsol": -1.97, "LDA": -2.15, "HSE06": -1.71}, "thickness_coupling_kt2_percent": {"r²SCAN+rVV10": 18.1, "r²SCAN": 16.3, "PBEsol": 19.7, "LDA": 21.6, "HSE06": 17.2}, "C33_GPa": {"r²SCAN+rVV10": 184, "r²SCAN": 189, "PBEsol": 167, "LDA": 170, "HSE06": 188}, "C11_GPa": {"r²SCAN+rVV10": 259, "r²SCAN": 258, "PBEsol": 245, "LDA": 258, "HSE06": 260}, "C12_GPa": {"r²SCAN+rVV10": 129, "r²SCAN": 125, "PBEsol": 125, "LDA": 134, "HSE06": 125}, "C13_GPa": {"r²SCAN+rVV10": 111, "r²SCAN": 108, "PBEsol": 107, "LDA": 114, "HSE06": 109}, "C44_GPa": {"r²SCAN+rVV10": 80, "r²SCAN": 80, "PBEsol": 74, "LDA": 78, "HSE06": 82}, "sound_speed_along_c_km_per_s": {"r²SCAN+rVV10": 7.83, "r²SCAN": 7.87, "PBEsol": 7.53, "LDA": 7.59, "HSE06": 7.88}, "gap_eV": {"r²SCAN+rVV10": 1.44, "r²SCAN": 1.54, "PBEsol": 1.3, "LDA": 1.29, "HSE06": 2.35}, "lattice_constants_A": {"r²SCAN+rVV10": [3.271, 5.057], "r²SCAN": [3.274, 5.076], "PBEsol": [3.275, 5.049], "LDA": [3.249, 4.993], "HSE06": [3.276, 5.068]}, "what_explains_them_in_r²SCAN+rVV10": {"c_over_a": 1.546, "mean_u": 0.401, "least_and_most_buckling_of_a_column_A": [-0.08, 0.68], "volume_per_cation_site_A3": 23.42, "density_g_per_cm3": 3.673, "by_element": {"Al": {"coordination": 3.8, "bond_A": 1.891, "bader_charge_e": 2.49, "born_charge_11_33_e": [2.58, 2.61], "shift_against_N_pm_per_MV_per_cm": 0.31, "shift_against_N_pm_per_percent_of_strain": 0.99}, "Zn": {"coordination": 3.3, "bond_A": 1.978, "bader_charge_e": 1.02, "born_charge_11_33_e": [1.6, 1.92], "shift_against_N_pm_per_MV_per_cm": 0.27, "shift_against_N_pm_per_percent_of_strain": 1.43}, "Sc": {"coordination": 4.0, "bond_A": 2.082, "bader_charge_e": 1.88, "born_charge_11_33_e": [2.99, 3.35], "shift_against_N_pm_per_MV_per_cm": 0.55, "shift_against_N_pm_per_percent_of_strain": 2.3}, "N": {"coordination": 3.8, "bond_A": 1.938, "bader_charge_e": -2.2, "born_charge_11_33_e": [-2.67, -2.85]}}, "largest_shear_stress_that_the_held_shape_leaves_GPa": 0.7, "vacancies'_and_guest_anions'_sites": [{"what": "anion vacancy", "bonded_sites": ["Al", "Al", "Zn", "Zn"], "nearest_dopant_A": 2.0, "nearest_vacancy_A": 3.3}, {"what": "anion vacancy", "bonded_sites": ["Al", "Al", "Zn", "Zn"], "nearest_dopant_A": 2.0, "nearest_vacancy_A": 5.6}, {"what": "anion vacancy", "bonded_sites": ["Al", "Sc", "Zn", "Zn"], "nearest_dopant_A": 2.0, "nearest_vacancy_A": 3.3}], "effective_polar_frequency_11_33_per_cm": [588, 454], "ions'_part_of_the_permittivity_33": {"linear": 7.88, "between fields of ±1 MV/cm": 7.87}, "with_the_ions_clamped": {"e33_C_per_m2": -0.43, "C33_GPa": 337}, "ions'_part_of_e33_C_per_m2": {"linear": 2.62, "between strains of ±0.5%": 2.63}}}}, "changes": {"from": "AlN with Sc on 25% of the cation sites, stress-free", "the wurtzite phase's static permittivity along c": {"r²SCAN+rVV10": 1.33, "r²SCAN": 1.25, "PBEsol": 1.39, "LDA": 1.36, "HSE06": 0.78, "methods_agree_on_the_sign": "yes"}, "the wurtzite phase's e33, in C/m²": {"r²SCAN+rVV10": -0.06, "r²SCAN": -0.09, "PBEsol": -0.09, "LDA": -0.09, "HSE06": -0.18, "methods_agree_on_the_sign": "yes"}, "the wurtzite phase's d33 with its plane clamped, in pm/V": {"r²SCAN+rVV10": 2.81, "r²SCAN": 2.32, "PBEsol": 3.04, "LDA": 3.3, "HSE06": 1.93, "methods_agree_on_the_sign": "yes"}, "the wurtzite phase's thickness coupling kt², in %": {"r²SCAN+rVV10": 2.0, "r²SCAN": 1.3, "PBEsol": 1.7, "LDA": 2.1, "HSE06": 0.6, "methods_agree_on_the_sign": "yes"}, "the wurtzite phase's C33, in GPa": {"r²SCAN+rVV10": -64, "r²SCAN": -62, "PBEsol": -57, "LDA": -60, "HSE06": -58, "methods_agree_on_the_sign": "yes"}}, "r²SCAN+rVV10_structure_of_the_wurtzite_phase": {"cell_A": [[9.812, 0.0, 0.0], [0.0, 11.329, 0.0], [0.0, 0.0, 10.113]], "fractional_positions": {"Al": "0.0070 0.0079 0.9969; 0.1642 0.2491 0.0060; 0.0013 0.1604 0.2556; 0.1717 0.4040 0.2439; 0.0226 0.0205 0.5184; 0.9971 0.1699 0.7554; 0.0085 0.4999 0.0159; 0.1550 0.9206 0.2597; 0.9984 0.4955 0.4211; 0.1538 0.7509 0.5094; 0.9922 0.6997 0.7628; 0.1635 0.9218 0.7511; 0.3332 0.1686 0.2653; 0.4912 0.4025 0.2574; 0.5081 0.2491 0.5014; 0.3358 0.4978 0.0108; 0.4950 0.7512 0.0080; 0.5088 0.9204 0.2586; 0.5058 0.7485 0.5061; 0.4927 0.9107 0.7505; 0.8395 0.2351 0.0152; 0.6671 0.1584 0.2577; 0.8341 0.2529 0.4976; 0.8368 0.7458 0.0039; 0.8361 0.9263 0.1827; 0.6675 0.4932 0.4219; 0.8363 0.9223 0.7572", "Zn": "0.1615 0.2515 0.5048; 0.1932 0.3968 0.7738; 0.0027 0.6822 0.2601; 0.6431 0.0174 0.5274; 0.6718 0.1691 0.7512; 0.8433 0.3712 0.8050; 0.6603 0.5049 0.0088; 0.8269 0.7038 0.5209; 0.6665 0.7087 0.7804", "Sc": "0.1593 0.7525 0.0002; 0.3265 0.0014 0.0129; 0.5010 0.2568 0.9976; 0.3357 0.9901 0.4798; 0.3312 0.1636 0.7345; 0.5110 0.4247 0.7348; 0.3293 0.6712 0.2498; 0.3226 0.4982 0.4905; 0.3309 0.6678 0.7497; 0.6606 0.0007 0.9715; 0.8313 0.4053 0.2167; 0.6683 0.6790 0.2388", "N": "0.0042 0.0044 0.1869; 0.1654 0.2405 0.1961; 0.9855 0.1589 0.4399; 0.1543 0.4106 0.4280; 0.9953 0.0056 0.6982; 0.1506 0.2457 0.7009; 0.9999 0.1686 0.9449; 0.1673 0.4172 0.9676; 0.0142 0.5003 0.2066; 0.1656 0.7687 0.1972; 0.0077 0.6532 0.4633; 0.1353 0.9109 0.4466; 0.1501 0.7608 0.7017; 0.9848 0.6513 0.9363; 0.1550 0.9255 0.9351; 0.3304 0.0010 0.2300; 0.5001 0.2426 0.2076; 0.3453 0.1711 0.4530; 0.5086 0.4093 0.4501; 0.3297 0.9822 0.6903; 0.5067 0.2548 0.6886; 0.3223 0.1714 0.9451; 0.4935 0.4295 0.9380; 0.3353 0.4833 0.2020; 0.4948 0.7681 0.1918; 0.3270 0.6853 0.4611; 0.5201 0.9048 0.4429; 0.3284 0.4966 0.6922; 0.5033 0.7538 0.6911; 0.3385 0.6599 0.9638; 0.4844 0.9039 0.9371; 0.6662 0.0001 0.1921; 0.8350 0.2254 0.1974; 0.6713 0.1734 0.4449; 0.8340 0.4138 0.4346; 0.6652 0.9889 0.7246; 0.8438 0.2508 0.6842; 0.6802 0.1770 0.9502; 0.8467 0.4091 0.9850; 0.6479 0.4935 0.2236; 0.8440 0.7661 0.1876; 0.6537 0.6543 0.4483; 0.8371 0.7643 0.7036; 0.6662 0.6791 0.9724; 0.8508 0.9130 0.9552"}}, "run_times": ["one phase's search with PET-MAD, and its r²SCAN+rVV10 relaxations in our DFT code, 2 runs (93 atoms): 553 to 1,875 s each on 8 vCPUs (Intel Xeon).", "r²SCAN+rVV10 relaxations and responses to fields and strains, for 1 phase, in our DFT code (93 atoms): 1,201 s on 16 vCPUs (Intel Xeon 6975P-C).", "the phases relaxed again in r²SCAN, in our DFT code, with steps from PET-MAD (93 atoms): 41 s on 8 vCPUs (AMD EPYC).", "r²SCAN relaxations and responses to fields and strains, for 1 phase, in our DFT code (93 atoms): 1,642 s on 16 vCPUs (Intel Xeon).", "the phases relaxed again in PBEsol, in our DFT code, with steps from PET-MAD (93 atoms): 78 s on 8 vCPUs (Intel Xeon).", "PBEsol relaxations and responses to fields and strains, for 1 phase, in our DFT code (93 atoms): 671 s on 16 vCPUs (AMD EPYC).", "the phases relaxed again in LDA, in our DFT code, with steps from PET-MAD (93 atoms): 40 s on 8 vCPUs (AMD EPYC).", "LDA relaxations and responses to fields and strains, for 1 phase, in our DFT code (93 atoms): 333 s on 16 vCPUs (AMD EPYC).", "HSE06 relaxations and responses to fields and strains, for 1 phase, in our DFT code (93 atoms): 4,831 s on 16 vCPUs (AMD EPYC)."]}